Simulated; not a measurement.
{"formula": "LaNiGaN", "space_group": "P4/nmm", "property": "orbital make-up of the electronic states", "method": {"name": "r²SCAN, with Löwdin's projections of the states", "program": "our DFT code", "known_error": "In our tests on 61 crystals, our DFT code and VASP agreed within 0.05 eV on a centre and 1 point on a share nine times in ten, but another choice of orbitals often changes a share by 10 to 60% of itself, and typically moves a centre by 0.1 eV, or by 0.3 for an early metal's d and 0.7 for a metal's p."}, "notes": ["Our DFT code projects the states on free atoms' orbitals, made orthogonal by Löwdin's method, and our own script averages over energy, so counts and shares are approximate.", "A shell's centre is the mean energy of the middle 80% of its filled states, over all its element's atoms, and its marks are the means around their 10% and 90% points. Its count includes its share of the bonds, so a formally empty shell has one too.", "What a shell has below the lowest energy that is counted, as in the 2s bands of N, O and F, is left out, so its count can be short.", "Energies are from the Fermi level, and states are counted down to −12 eV, or −17 for Ga 4s. A shell may have gaps between its marks, so its centre is a mean and needn't be a level. Weight in a distant band can pull a mark far out, and the centre too.", "Densities of states are of both spins, and are converged to about 5%, except beside narrow peaks and in dips. Those at the Fermi level are averaged over about 0.1 eV, so beside a steep edge they take in its tail.", "The rest of the states lies in shells that aren't named, such as most elements' outer s, or in no orbital, as between the atoms. Most metals' empty p shells aren't projected on, so their neighbours' counts and shares take in part of that weight.", "The d shell of La is wide enough to take in part of the neighbours' states, so its weight in the filled states and at the Fermi level can be too high.", "The f shell of La is empty in the free atom, so its count is mixed in from other states, and its weight in the filled states and at the Fermi level depends much on the projection."], "values": {"filled_shells": {"La 5d": {"electrons_per_atom": 1.6, "centre_eV": -2.96, "lower_mark_eV": -5.6, "upper_mark_eV": -0.8}, "La 4f": {"electrons_per_atom": 0.2, "centre_eV": -2.29, "lower_mark_eV": -4.4, "upper_mark_eV": -0.4}, "Ni 3d": {"electrons_per_atom": 8.9, "centre_eV": -1.81, "lower_mark_eV": -3.1, "upper_mark_eV": -0.9}, "Ga 4s": {"electrons_per_atom": 1.2, "centre_eV": -6.58, "lower_mark_eV": -9.4, "upper_mark_eV": -2.5}, "Ga 4p": {"electrons_per_atom": 2.0, "centre_eV": -2.94, "lower_mark_eV": -5.6, "upper_mark_eV": -0.7}, "N 2p": {"electrons_per_atom": 4.0, "centre_eV": -3.03, "lower_mark_eV": -4.6, "upper_mark_eV": -1.7}}, "states_at_the_fermi_level_per_eV_per_atom": 0.34, "mean_states_per_eV_per_atom_in_ranges_from_the_fermi_level": {"−1.5 to 0 eV": 0.69, "−0.3 to 0 eV": 0.44, "0 to 0.3 eV": 0.31, "0 to 1.5 eV": 0.36}, "shares_at_the_fermi_level_percent": {"Ni 3d": 34, "La 5d": 22, "Ga 4p": 19, "N 2p": 9, "Ga 4s": 5, "La 4f": 4, "the rest": 6}, "states_at_the_fermi_level_per_eV_per_atom_of_its_element": {"La 5d": 0.3, "La 4f": 0.052, "Ni 3d": 0.46, "Ga 4s": 0.073, "Ga 4p": 0.26, "N 2p": 0.13}}, "structure": {"origin_choice": 2, "cell": {"a": 3.787, "c": 8.998}, "sites": [["La", "2c", 0.25, 0.25, 0.3536], ["Ni", "2a", 0.75, 0.25, 0], ["Ga", "2c", 0.25, 0.25, 0.8434], ["N", "2c", 0.25, 0.25, 0.6237]], "relaxed_in": "r²SCAN", "starting_structure": "a calculated one from the Alexandria database"}, "ground_state": {"method": "r²SCAN", "program": "our DFT code", "energy_above_hull_meV_per_atom": 50, "magnetic_order": "none"}, "notes_on_the_results": {"notes": ["Within 1.5 eV of the Fermi level the density of states, per eV and atom and averaged over about 0.1 eV, is highest (1.45) at −1.25 eV. It stays above half of that from −2.88 to −0.98 eV, which reaches beyond those 1.5 eV. Within 1.5 eV of the Fermi level it is lowest (0.27) at the upper end of that range."]}, "run_times": {"this_property": ["Our DFT code, r²SCAN single point with density of states (8 atoms, 324 k-points, 2,312-point k-mesh for the density of states): 16 s on 16 vCPUs (Intel Xeon)."]}}